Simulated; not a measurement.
{"formula": "BaFe3Sn6", "space_group": "Cmcm", "property": "altermagnetism and spin splitting", "method": {"name": "r²SCAN", "program": "dft", "known_error": "Its classing of a given order agreed with a second analysis for all 137 antiferromagnets in our tests, so it is as sure as the calculated order and structure."}, "notes": ["The values leave out spin–orbit coupling.", "The remaining notes are on the crystal's structure and ground state.", "r²SCAN puts the magnetic metals Cr, Fe and Co too low in energy beside many of their compounds, so one that has been made can seem unstable, most of all where that element is among its competing phases. r²SCAN puts grey tin, the reference for Sn, about 0.1 eV per atom too far below white tin, the metal (against the real difference in Mehl et al., arXiv:2010.07168). So a metal's formation energy can be about 0.1 eV too high for each Sn atom, as our fit to measured intermetallics also finds, with a wide scatter. That changes its energy above the hull only where elemental Sn is a competing phase.", "r²SCAN can give a metal moments that are too large, or that the real one lacks, and can choose the wrong order."], "structure": {"cell": {"a": 7.79, "b": 26.926, "c": 4.476}, "sites": [["Ba", "4c", 0, 0.0921, 0.25], ["Fe", "4c", 0, 0.5392, 0.25], ["Fe", "8g", 0.1652, 0.7199, 0.25], ["Sn", "4c", 0, 0.2434, 0.25], ["Sn", "4c", 0, 0.6341, 0.25], ["Sn", "8g", 0.1974, 0.4561, 0.25], ["Sn", "8g", 0.2094, 0.8241, 0.25]], "relaxed_in": "r²SCAN", "starting_structure": "a guess, made by putting other elements into another crystal's structure, and relaxing or resizing it with learned potentials"}, "values": {"is_altermagnet": false, "largest_spin_moment_within_a_sphere_μB": 2.49, "best_other_order_less_best_altermagnet_meV_per_magnetic_atom": -152}, "ground_state": {"method": "r²SCAN", "program": "dft", "energy_above_hull_meV_per_atom": 145, "magnetic_order": "antiferromagnetic"}, "notes_on_the_results": {"notes": ["In the calculated order, spins are parallel out to 2.57 Å, and opposed in all of the Fe2–Fe2 pairs at 3.06 Å and in all of the Fe1–Fe1 pairs at 3.08 Å. An element's sites are numbered as they come in the structure. The real crystal's pattern can be another.", "It isn't an altermagnet, since an inversion takes one spin's atoms to the other's, which makes the two spins' bands the same at every k-point. Of the orders that were searched, the best altermagnet lies 152 meV per Fe higher. That compares the best order of each sort on the structure and k-points of the search's rougher runs, and so leaves out what each gains by relaxing."]}}